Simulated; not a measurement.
{"series": "Co adatoms at steps of Ir", "what_changes": "the step", "about": "These values are gathered from the members' own records, and the series may have further members that aren't given here. A pair of members is compared in the methods that have both. The methods disagree on it if two put it in opposite orders, each by more than any stated margin, and it's otherwise too close to tell if one is within that margin. Signs are counted likewise. A percentage is null where the mean size is within the margin. Agreement between methods doesn't show that they're right.", "quantities": [{"quantity": "barrier for hopping along the step's foot, in eV", "methods_and_checks": ["Plane-wave PAW in the DFT code. Sites and paths were searched on a learned potential that was corrected to each member's first method, and were converged in every semilocal one, while any hybrid's values are single points. The steps lie only four to six rows apart, and wider terraces weren't tried. That, the slab's thinness and its k-mesh can each move a small value by a large part of itself. A barrier for hopping is the highest saddle on the lowest route that was found from the adatom's lowest site to a copy of it, less that site's energy. Against 5 measured barriers along steps, r²SCAN+rVV10's median error is 35% (0.27 eV), and against 10 measured Ehrlich–Schwoebel barriers it is 0.15 eV (120% of their mean size), with 0.68 eV the worst. PBEsol's are 39% and 136%, and RPBE's 30% and 98%. Always guessing the median measured value would err by 18% and 0.05 eV (44%), so both miss our marks. It was noticed afterwards that one measured descent probably counts from a trap at the step's brink. Counted so, r²SCAN+rVV10's median error falls to 0.10 eV (85%), which still misses. Real steps have kinks, at which descent can be easier."], "members": [{"member": "a B step (with a triangular microfacet) of Ir(111)", "note": "Its own record lists a doubt.", "r²SCAN+rVV10": 0.567, "PBEsol": 0.545, "RPBE": 0.428}, {"member": "a close-packed step of Ir(100)", "r²SCAN+rVV10": 0.748, "PBEsol": 0.917, "RPBE": 0.767}, {"member": "an A step (with a square microfacet) of Ir(111)", "r²SCAN+rVV10": 0.808, "PBEsol": 0.983, "RPBE": 0.837}], "agreement": {"margin": 0.02, "all methods": {"on_each_member's_sign": {"agree": 3, "disagree": 0}, "on_each_pair's_order": {"agree": 3, "disagree": 0}}, "PBEsol against r²SCAN+rVV10": {"on_each_member's_sign": {"agree": 3, "disagree": 0}, "on_each_pair's_order": {"agree": 3, "disagree": 0}, "mean_difference": 0.107, "mean_absolute_difference_as_percent_of_the_mean_size": 17.2, "mean_absolute_difference_in_changes_between_members_as_percent_of_their_mean_size": 81.7}, "RPBE against r²SCAN+rVV10": {"on_each_member's_sign": {"agree": 3, "disagree": 0}, "on_each_pair's_order": {"agree": 3, "disagree": 0}, "mean_difference": -0.0303, "mean_absolute_difference_as_percent_of_the_mean_size": 8.8, "mean_absolute_difference_in_changes_between_members_as_percent_of_their_mean_size": 69.7}}}, {"quantity": "Ehrlich–Schwoebel barrier, by a hop, in eV", "methods_and_checks": ["Plane-wave PAW in the DFT code. Sites and paths were searched on a learned potential that was corrected to each member's first method, and were converged in every semilocal one, while any hybrid's values are single points. The steps lie only four to six rows apart, and wider terraces weren't tried. That, the slab's thinness and its k-mesh can each move a small value by a large part of itself. An Ehrlich–Schwoebel barrier is the descent's saddle less that of the terrace's hop. Against 5 measured barriers along steps, r²SCAN+rVV10's median error is 35% (0.27 eV), and against 10 measured Ehrlich–Schwoebel barriers it is 0.15 eV (120% of their mean size), with 0.68 eV the worst. PBEsol's are 39% and 136%, and RPBE's 30% and 98%. Always guessing the median measured value would err by 18% and 0.05 eV (44%), so both miss our marks. It was noticed afterwards that one measured descent probably counts from a trap at the step's brink. Counted so, r²SCAN+rVV10's median error falls to 0.10 eV (85%), which still misses. Real steps have kinks, at which descent can be easier."], "members": [{"member": "a B step (with a triangular microfacet) of Ir(111)", "note": "Its own record lists a doubt.", "r²SCAN+rVV10": 0.222, "PBEsol": 0.112, "RPBE": 0.078}, {"member": "a close-packed step of Ir(100)", "r²SCAN+rVV10": 0.314, "PBEsol": 0.337, "RPBE": 0.237}, {"member": "an A step (with a square microfacet) of Ir(111)", "r²SCAN+rVV10": 0.1, "PBEsol": 0.053, "RPBE": -0.015}], "agreement": {"margin": 0.02, "all methods": {"on_each_member's_sign": {"agree": 2, "disagree": 0, "too_close_to_tell": 1}, "on_each_pair's_order": {"agree": 3, "disagree": 0}}, "PBEsol against r²SCAN+rVV10": {"on_each_member's_sign": {"agree": 3, "disagree": 0}, "on_each_pair's_order": {"agree": 3, "disagree": 0}, "mean_difference": -0.0447, "mean_absolute_difference_as_percent_of_the_mean_size": 28.3, "mean_absolute_difference_in_changes_between_members_as_percent_of_their_mean_size": 62.1}, "RPBE against r²SCAN+rVV10": {"on_each_member's_sign": {"agree": 2, "disagree": 0, "too_close_to_tell": 1}, "on_each_pair's_order": {"agree": 3, "disagree": 0}, "mean_difference": -0.112, "mean_absolute_difference_as_percent_of_the_mean_size": 52.8, "mean_absolute_difference_in_changes_between_members_as_percent_of_their_mean_size": 31.3}}}, {"quantity": "Ehrlich–Schwoebel barrier, by exchange, in eV", "methods_and_checks": ["Plane-wave PAW in the DFT code. Sites and paths were searched on a learned potential that was corrected to each member's first method, and were converged in every semilocal one, while any hybrid's values are single points. The steps lie only four to six rows apart, and wider terraces weren't tried. That, the slab's thinness and its k-mesh can each move a small value by a large part of itself. An Ehrlich–Schwoebel barrier is the descent's saddle less that of the terrace's hop. Against 5 measured barriers along steps, r²SCAN+rVV10's median error is 35% (0.27 eV), and against 10 measured Ehrlich–Schwoebel barriers it is 0.15 eV (120% of their mean size), with 0.68 eV the worst. PBEsol's are 39% and 136%, and RPBE's 30% and 98%. Always guessing the median measured value would err by 18% and 0.05 eV (44%), so both miss our marks. It was noticed afterwards that one measured descent probably counts from a trap at the step's brink. Counted so, r²SCAN+rVV10's median error falls to 0.10 eV (85%), which still misses. Real steps have kinks, at which descent can be easier."], "members": [{"member": "a B step (with a triangular microfacet) of Ir(111)", "note": "Its own record lists a doubt.", "r²SCAN+rVV10": 0.594, "PBEsol": 0.536, "RPBE": 0.534}, {"member": "a close-packed step of Ir(100)", "r²SCAN+rVV10": 0.819, "PBEsol": 0.659, "RPBE": 0.626}, {"member": "an A step (with a square microfacet) of Ir(111)", "r²SCAN+rVV10": 0.647, "PBEsol": 0.55, "RPBE": 0.507}], "agreement": {"margin": 0.02, "all methods": {"on_each_member's_sign": {"agree": 3, "disagree": 0}, "on_each_pair's_order": {"agree": 2, "disagree": 1}}, "PBEsol against r²SCAN+rVV10": {"on_each_member's_sign": {"agree": 3, "disagree": 0}, "on_each_pair's_order": {"agree": 2, "disagree": 0, "too_close_to_tell": 1}, "mean_difference": -0.105, "mean_absolute_difference_as_percent_of_the_mean_size": 15.3, "mean_absolute_difference_in_changes_between_members_as_percent_of_their_mean_size": 45.3}, "RPBE against r²SCAN+rVV10": {"on_each_member's_sign": {"agree": 3, "disagree": 0}, "on_each_pair's_order": {"agree": 2, "disagree": 1}, "mean_difference": -0.131, "mean_absolute_difference_as_percent_of_the_mean_size": 19.1, "mean_absolute_difference_in_changes_between_members_as_percent_of_their_mean_size": 59.1}}}, {"quantity": "energy at the step's foot, from the terrace, in eV", "methods_and_checks": ["Plane-wave PAW in the DFT code. Sites and paths were searched on a learned potential that was corrected to each member's first method, and were converged in every semilocal one, while any hybrid's values are single points. The steps lie only four to six rows apart, and wider terraces weren't tried. That, the slab's thinness and its k-mesh can each move a small value by a large part of itself. It is negative where the step's foot binds the adatom more strongly than the terrace does. It wasn't checked against measurements."], "members": [{"member": "a B step (with a triangular microfacet) of Ir(111)", "note": "Its own record lists a doubt.", "r²SCAN+rVV10": -0.817, "PBEsol": -0.766, "RPBE": -0.601}, {"member": "a close-packed step of Ir(100)", "r²SCAN+rVV10": -0.246, "PBEsol": -0.306, "RPBE": -0.199}, {"member": "an A step (with a square microfacet) of Ir(111)", "r²SCAN+rVV10": -1.228, "PBEsol": -1.226, "RPBE": -1.055}], "agreement": {"margin": 0.02, "all methods": {"on_each_member's_sign": {"agree": 3, "disagree": 0}, "on_each_pair's_order": {"agree": 3, "disagree": 0}}, "PBEsol against r²SCAN+rVV10": {"on_each_member's_sign": {"agree": 3, "disagree": 0}, "on_each_pair's_order": {"agree": 3, "disagree": 0}, "mean_difference": -0.00233, "mean_absolute_difference_as_percent_of_the_mean_size": 4.9, "mean_absolute_difference_in_changes_between_members_as_percent_of_their_mean_size": 11.3}, "RPBE against r²SCAN+rVV10": {"on_each_member's_sign": {"agree": 3, "disagree": 0}, "on_each_pair's_order": {"agree": 3, "disagree": 0}, "mean_difference": 0.145, "mean_absolute_difference_as_percent_of_the_mean_size": 19.0, "mean_absolute_difference_in_changes_between_members_as_percent_of_their_mean_size": 17.2}}}, {"quantity": "adsorption energy at the step's foot, in eV", "methods_and_checks": ["Plane-wave PAW in the DFT code. Sites and paths were searched on a learned potential that was corrected to each member's first method, and were converged in every semilocal one, while any hybrid's values are single points. The steps lie only four to six rows apart, and wider terraces weren't tried. That, the slab's thinness and its k-mesh can each move a small value by a large part of itself. An adsorption energy is from the clean slab and the free atom, and is negative where the atom binds. Against 26 measured adsorption energies of metal atoms, nearly all on metals, r²SCAN+rVV10's median error is 26% (0.53 eV; always guessing the measured median gives 15%), and it binds too strongly in 21. That misses our mark of 10%."], "members": [{"member": "a B step (with a triangular microfacet) of Ir(111)", "note": "Its own record lists a doubt.", "r²SCAN+rVV10": -4.934, "PBEsol": -5.449, "RPBE": -4.083}, {"member": "a close-packed step of Ir(100)", "r²SCAN+rVV10": -5.344, "PBEsol": -5.906, "RPBE": -4.519}, {"member": "an A step (with a square microfacet) of Ir(111)", "r²SCAN+rVV10": -5.321, "PBEsol": -5.882, "RPBE": -4.504}], "agreement": {"margin": 0.02, "all methods": {"on_each_member's_sign": {"agree": 3, "disagree": 0}, "on_each_pair's_order": {"agree": 2, "disagree": 0, "too_close_to_tell": 1}}, "PBEsol against r²SCAN+rVV10": {"on_each_member's_sign": {"agree": 3, "disagree": 0}, "on_each_pair's_order": {"agree": 3, "disagree": 0}, "mean_difference": -0.546, "mean_absolute_difference_as_percent_of_the_mean_size": 10.5, "mean_absolute_difference_in_changes_between_members_as_percent_of_their_mean_size": 11.5}, "RPBE against r²SCAN+rVV10": {"on_each_member's_sign": {"agree": 3, "disagree": 0}, "on_each_pair's_order": {"agree": 2, "disagree": 0, "too_close_to_tell": 1}, "mean_difference": 0.831, "mean_absolute_difference_as_percent_of_the_mean_size": 16.0, "mean_absolute_difference_in_changes_between_members_as_percent_of_their_mean_size": 8.3}}}]}